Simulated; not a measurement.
{"formula": "EuRhF6", "space_group": "P-1", "property": "orbital make-up of the electronic states", "method": {"name": "r²SCAN, with Löwdin's projections of the states", "program": "our DFT code", "known_error": "In our tests on 61 crystals, our DFT code and VASP agreed within 0.05 eV on a centre and 1 point on a share nine times in ten, but another choice of orbitals often changes a share by 10 to 60% of itself, and typically moves a centre by 0.1 eV, or by 0.3 for an early metal's d and 0.7 for a metal's p."}, "notes": ["Our DFT code projects the states on free atoms' orbitals, made orthogonal by Löwdin's method, and our own script averages over energy, so counts and shares are approximate.", "A shell's centre is the mean energy of the middle 80% of its filled states, over all its element's atoms, and its marks are the means around their 10% and 90% points. Its count includes its share of the bonds, so a formally empty shell has one too.", "What a shell has below the lowest energy that is counted, as in the 2s bands of N, O and F, is left out, so its count can be short.", "Energies are from the valence-band top, and states are counted down to −12 eV. A shell may have gaps between its marks, so its centre is a mean and needn't be a level. Weight in a distant band can pull a mark far out, and the centre too.", "The shares of the highest filled and the lowest empty state are means over any states that are degenerate with them. Those within 0.3 eV can differ, since a flatter band nearby can outweigh that state.", "The rest of the states lies in shells that aren't named, such as most elements' outer s, or in no orbital, as between the atoms. Most metals' empty p shells aren't projected on, so their neighbours' counts and shares take in part of that weight.", "The d shell of Eu is wide enough to take in part of the neighbours' states, so its weight in the filled states can be too high.", "These states are calculated without spin–orbit coupling, which would split Eu 4f.", "The remaining notes are on the crystal's structure and ground state.", "r²SCAN puts Eu's filled 4f levels too high, which narrows the gap of a compound of divalent Eu or closes it, and its volume can be 5% too small. It also binds trivalent Eu too weakly, by about 0.6 eV for each Eu atom beyond its usual error, in our test against measurement.", "Beside the open 4f shell of trivalent Ce, Eu or Yb, the gap in r²SCAN usually opens at the 4f levels, and was 4 to 8 times too narrow in our tests on five oxides.", "r²SCAN can choose the wrong magnetic order, or give one to a crystal that really has none."], "caution": "The crystal's structure or ground state is in some doubt; see the notes after the results.", "structure": {"cell": {"a": 5.118, "b": 5.266, "c": 5.706, "alpha": 64.86, "beta": 65.79, "gamma": 62.12}, "sites": [["Eu", "1a", 0, 0, 0], ["Rh", "1h", 0.5, 0.5, 0.5], ["F", "2i", 0.132, 0.7252, 0.7274], ["F", "2i", 0.265, 0.5705, 0.2657], ["F", "2i", 0.4194, 0.1292, 0.7387]], "relaxed_in": "r²SCAN", "starting_structure": "a calculated one from the Alexandria database"}, "values": {"filled_shells": {"Eu 5d": {"electrons_per_atom": 0.8, "centre_eV": -4.77, "lower_mark_eV": -6.3, "upper_mark_eV": -2.4}, "Eu 4f": {"electrons_per_atom": 6.2, "centre_eV": -1.15, "lower_mark_eV": -1.9, "upper_mark_eV": -0.7}, "Rh 4d": {"electrons_per_atom": 7.0, "centre_eV": -2.12, "lower_mark_eV": -6.2, "upper_mark_eV": -0.2}, "F 2p": {"electrons_per_atom": 5.5, "centre_eV": -4.26, "lower_mark_eV": -5.9, "upper_mark_eV": -2.8}}, "shares_within_0.3_eV_of_the_valence_band_top_percent": {"Rh 4d": 67, "F 2p": 24, "Eu 4f": 6, "Eu 5d": 1, "the rest": 1}, "shares_within_0.3_eV_of_the_conduction_band_bottom_percent": {"Eu 4f": 77, "Rh 4d": 12, "F 2p": 10, "the rest": 1}, "shares_of_the_highest_filled_state_percent": {"Rh 4d": 63, "F 2p": 27, "Eu 4f": 8, "the rest": 1}, "shares_of_the_lowest_empty_state_percent": {"Eu 4f": 95, "F 2p": 4, "the rest": 1}, "other_spins_edge_below_the_valence_band_top_eV": 0.23, "other_spins_edge_above_the_conduction_band_bottom_eV": 2.39, "top_and_bottom_have_opposite_spins": false}, "ground_state": {"method": "r²SCAN", "program": "our DFT code", "energy_above_hull_meV_per_atom": 56, "magnetic_order": "ferromagnetic"}, "notes_on_the_results": {"notes": ["The remaining notes are on the crystal's structure and ground state.", "The crystal's relaxation began in space group R-3 with 8 atoms in the primitive cell, and didn't keep that symmetry.", "Its Eu has a moment of about 6 μB, which marks it as trivalent, or nearly so. The real trivalent ion has no moment in its ground state, since its orbital moment, which is left out here, cancels its spin. r²SCAN also puts its one empty majority-spin 4f level at or just above the Fermi level, which closes any real gap or makes it far too narrow."]}, "run_times": {"this_property": ["Our DFT code, r²SCAN single point with density of states (16 atoms, 120 k-points, 770-point k-mesh for the density of states, spin-polarised): 3.5 min on 16 vCPUs (Intel Xeon)."]}}